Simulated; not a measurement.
{"formula": "La2Sn", "space_group": "Pnma", "property": "Mössbauer parameters", "of": {"nucleus": "119Sn"}, "method": {"name": "r²SCAN", "program": "dft", "known_error": "In our tests its isomer shifts missed 27 measured ones by 0.12 mm/s on average, and its splittings were typically a quarter off, and too large for tin(II)."}, "notes": ["The parameters are for atoms at rest. Velocities are for the γ ray of 23.87 keV. The splitting has the sign of eQVzz, for the excited level's tabulated quadrupole moment Q of −132 mb (Stone, IAEA, INDC(NDS)-0833, 2021).", "The isomer shift is against CaSnO₃ or SnO₂, from the density at the nucleus by a straight line that is fitted to the measured shifts of 27 sites. How well it ranks similar crystals hasn't been tested.", "Spin–orbit coupling is left out, which can move the gradients at and beside Sn. In our tests it moved some heavy elements' by next to nothing, and Bi's in Bi₂Se₃ by over half.", "Where the asymmetry is near 1, the signs and Vzz's axis say little."], "structure": {"cell": {"a": 7.149, "b": 5.088, "c": 10.76}, "sites": [["La", "4c", 0.0889, 0.25, 0.1988], ["La", "4c", 0.1721, 0.25, 0.5556], ["Sn", "4c", 0.1964, 0.25, 0.8741]], "relaxed_in": "r²SCAN", "starting_structure": "a calculated one from the Alexandria database"}, "values": {"sites": {"Sn": {"isomer_shift_mm_per_s": 1.85, "quadrupole_splitting_mm_per_s": 0.61, "Vzz_1e21_V_per_m2": -6.44, "asymmetry": 0.95, "Vzz_axis": "along b"}}}, "ground_state": {"method": "r²SCAN", "program": "dft", "energy_above_hull_meV_per_atom": 1, "magnetic_order": "none"}, "notes_on_the_results": {"notes": ["By Löwdin's projections, Sn's valence shell holds 1.37 s and 3.07 p electrons, of which the p orbital along the axis of Vzz holds 1.06 electrons, and the two across it 1.00 each on average. These counts move charge from anions to cations, so they compare only between sites with like neighbours, and to about 0.03 electron. In our tests an imbalance of under 0.2 electron followed the gradient poorly. In a few test crystals an s electron was worth about +3.6 mm/s of shift, and a p electron −0.4."]}, "run_times": {"this_property": ["r²SCAN single point with electric field gradients (12 atoms, 500 k-points): 18 s on 16 vCPUs (AMD EPYC).", "r²SCAN single point with electric field gradients (12 atoms, 210 k-points): 35 s on 4 vCPUs (AMD EPYC).", "r²SCAN single point (12 atoms, 210 k-points): 49 s on 4 vCPUs (AMD EPYC).", "Together these used 10 vCPU-minutes."]}}